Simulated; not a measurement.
{"formula": "Cu2Au8Al3", "space_group": "Cmmm", "property": "Bader charges", "method": {"name": "r²SCAN, with Bader's analysis of the density", "program": "our DFT code", "known_error": "In our tests on over 100 crystals, our DFT code's and VASP's mean charges of an element differed by 0.01 e in the median, and by about 0.3 e at most, in perchlorates, where our DFT code's match a calculation with all the electrons."}, "notes": ["Sites are numbered by element in the order of the structure's list, and are given only where an element's atoms differ by 0.05 e or more.", "A Bader charge is not an oxidation state: in a salt it's usually smaller, and in an alloy it also counts how the atoms share the space.", "Our own script averages the atoms' charges, and gives any maximum of the density on a bond between two like atoms of a non-metal or metalloid to those atoms.", "Electrons between the atoms, as in an electride, count as an atom's unless the density has a maximum there.", "The values leave out spin–orbit coupling."], "structure": {"cell": {"a": 7.878, "b": 12.757, "c": 4.429}, "sites": [["Cu", "4i", 0, 0.2298, 0], ["Au", "4j", 0, 0.1165, 0.5], ["Au", "4j", 0, 0.3416, 0.5], ["Au", "8p", 0.222, 0.3833, 0], ["Al", "2a", 0, 0, 0], ["Al", "4h", 0.2927, 0, 0.5]], "relaxed_in": "r²SCAN", "starting_structure": "a calculated one from the Alexandria database"}, "values": {"mean_charges_e": {"Cu": 0.31, "Au": -0.84, "Al": 2.04}, "charges_of_unlike_sites_e": {"Au1": -0.99, "Au2": -0.74, "Au3": -0.82, "Al1": 2.08, "Al2": 2.02}, "mean_basin_volumes_Å3": {"Cu": 11.4, "Au": 22.7, "Al": 6.0}}, "ground_state": {"method": "r²SCAN", "program": "our DFT code", "energy_above_hull_meV_per_atom": 69, "magnetic_order": "none"}, "run_times": {"this_property": ["Our DFT code, r²SCAN single point with Bader charges (13 atoms, 384 k-points): 25 s on 16 vCPUs (Intel Xeon)."]}}